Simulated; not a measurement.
{"formula": "V2Se9", "space_group": "C2/c", "property": "refractive index and optical absorption", "method": {"name": "r²SCAN+rVV10 by independent particles, moved to HSE06's gap, without excitons, local fields, phonons or spin–orbit coupling", "program": "dft", "known_error": "We have no test on magnets, and in our tests on 54 other crystals with direct gaps over 1.2 eV, it missed the refractive index measured below the gap by 3% on average."}, "notes": ["In a magnet one shift for all transitions is crude, and those within an ion's own shell, which colour many such crystals, are missing. Local fields would lower the index and the absorption most for light polarised perpendicular to its chains.", "HSE06 can open a false gap in a magnetic chalcogenide, pnictide or intermetallic compound of V, Cr, Fe, Co or Ni that is really a metal, or make a real gap far too wide: in one of our tests three times the measured one.", "The onsets share the error of HSE06's gap. In our tests on 44 magnetic insulators of 3d metals, HSE06 missed the measured gap, mostly an edge of absorption, by 0.7 eV on average, and was usually too wide.", "The remaining notes are on the crystal's structure and ground state.", "Without a U, the gap in r²SCAN+rVV10 of a compound with moments on an open d shell can be several times too narrow.", "r²SCAN+rVV10 can choose the wrong magnetic order, or give one to a crystal that really has none."], "caution": "Some of these results are doubtful; see the notes after them.", "values": {"refractive_index_at_long_wavelengths": 3.01, "electronic_permittivity": 9.06, "refractive_index_at_589_nm": 3.67, "refractive_index_at_589_nm_by_polarisation": {"along b": 3.16, "nearly perpendicular to the bc plane": 3.34, "at 7° from c": 4.4}, "birefringence_at_long_wavelengths": 0.536, "birefringence_at_589_nm": 1.24, "abbe_number": null, "onset_of_direct_absorption_at_1_per_μm_eV": 1.81, "onset_above_band_gap_eV": 0.18, "onset_of_direct_absorption_at_10_per_μm_eV": 2.25, "direct_absorption_at_589_nm_per_μm": 4.0, "efficiency_of_an_ideal_solar_cell_0.5_μm_thick_by_direct_absorption_percent": 23.4}, "structure": {"cell": {"a": 10.705, "b": 12.461, "c": 8.145, "beta": 94.73}, "sites": [["V", "8f", 0.1261, 0.2328, 0.4117], ["Se", "4e", 0, 0.0852, 0.25], ["Se", "8f", 0.0599, 0.1512, 0.9608], ["Se", "8f", 0.1011, 0.3108, 0.1093], ["Se", "8f", 0.1658, 0.341, 0.6761], ["Se", "8f", 0.2396, 0.4139, 0.4441]], "relaxed_in": "r²SCAN+rVV10", "starting_structure": "a calculated one from the Materials Project"}, "ground_state": {"method": "r²SCAN+rVV10", "program": "dft", "energy_above_hull_meV_per_atom": 0, "magnetic_order": "antiferromagnetic"}, "notes_on_the_results": {"notes": ["Every transition is moved up by 0.82 eV, which makes the least direct gap 1.74 eV, as in HSE06. The band gap in HSE06 is 1.63 eV, and without phonons nothing is absorbed between the two.", "The transition across r²SCAN+rVV10's least direct gap is weak: its Kane energy 2|p|²/m is 0.04 eV, as a mean over polarisations. That is summed over the 2 transitions within about 0.03 eV of the lowest. The first transition at that point whose mean Kane energy is 1 eV or more lies 0.57 eV higher.", "Some polarisation reaches 1 per μm at 1.76 eV, and at 1.92 eV all of them do, a spread of 0.16 eV.", "Up to 9 eV, the mean ε₂, smoothed, has a peak of 12 at 4.2 eV.", "Light of 589 nm lies above the direct gap, so the index there is the real part of a complex one, which we haven't tested and which can change fast with the wavelength. The mean index rises by 0.1109 from 656 to 486 nm, for an Abbe number of 24.2, which doesn't count, since the crystal absorbs at or near those wavelengths.", "Sunlight (AM1.5G) offers 24.6 mA/cm² above the band gap of 1.63 eV, of which a film 500 nm thick on a mirror, with no reflection at its front, absorbs 19.2. With only the radiative loss of a perfect absorber with that gap, a film's efficiency would be 23.4%."]}, "run_times": {"this_property": ["HSE06 single point with band energies (44 atoms, 4 k-points, bands at 3 k-points, spin-polarised): 13 min on 32 vCPUs (AMD EPYC).", "r²SCAN+rVV10 single point with independent-particle optics (44 atoms, 40 k-points, 237 empty bands, spin-polarised): 3.1 h on 32 vCPUs (AMD EPYC).", "r²SCAN+rVV10 single point with independent-particle optics (44 atoms, 40 k-points, 1 k-point for the optics, 105 empty bands, spin-polarised): 11 min on 16 vCPUs (Intel Xeon).", "Together these used 109 vCPU-hours."]}}